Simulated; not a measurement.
{"formula": "Cu2AuPS4", "space_group": "I-42m", "property": "lattice thermal conductivity", "of": {"temperature_K": 300}, "method": {"name": "the phonons' Boltzmann equation by relaxation times, with three-phonon and isotope scattering, and wave-like tunnelling between branches, on forces from r²SCAN", "program": "The DFT code and phono3py 4.13, with our own scripts for the force constants", "known_error": "In our tests near 300 K, some in PBEsol, crystals that were too anharmonic for this method or had imaginary modes came out at 0.3 to 4 times the measured value."}, "notes": ["Cu and Au are ordered here on sites with like surroundings, over which a real sample may mix them at random. The conductivity is the ordered model's. Scattering by disorder is left out, so the disordered alloy's may be several times lower, above all where it mixes unlike masses.", "Wavevectors q are in the reciprocal axes of the conventional cell.", "The values leave out spin–orbit coupling.", "The remaining notes are on the crystal's structure and ground state.", "r²SCAN puts Cu's and Ag's filled d levels too high, so such a compound's gap is typically 0.6 to 1.1 eV too narrow, and can close."], "caution": "Some of these results are doubtful; see the notes after them.", "structure": {"cell": {"a": 5.42, "c": 9.953}, "sites": [["Cu", "4d", 0, 0.5, 0.25], ["Au", "2a", 0, 0, 0], ["P", "2b", 0, 0, 0.5], ["S", "8i", 0.2173, 0.2173, 0.3738]], "relaxed_in": "r²SCAN", "starting_structure": "a calculated one from the Alexandria database"}, "values": {"conductivity_W_per_m_K": null}, "ground_state": {"method": "r²SCAN", "program": "dft", "energy_above_hull_meV_per_atom": 59, "magnetic_order": "none"}, "notes_on_the_results": {"notes": ["The conductivity isn't settled, since the fitted force constants give imaginary phonons, among them a long sound wave of 11i cm⁻¹ at q = (0, 0, 1/5) (in the Brillouin zone of I-42m), moving the atoms mostly perpendicular to c, with 69% of its kinetic energy on Au, 15% on Cu and 14% on S, so the crystal may be unstable at 0 K in this method, though the error from the fit or the k-points can be as large in a soft mode.", "With the imaginary modes simply left out, phono3py gives 0.46 W/(m K) at 300 K, as a mean over directions, with principal values from 0.39 to 0.49. That is by relaxation times and tunnelling, and without four-phonon scattering. It may be far off, and counts as no value. In our test in DFT, five real crystals with modes of up to 110i cm⁻¹ came out at 0.3 to 1.9 times their measured conductivities.", "Its harmonic spectrum, by frozen waves, leaves it unsettled whether any mode is imaginary. The lowest came out at 6i cm⁻¹ at Γ."]}, "run_times": {"this_property": ["Drawing of randomly displaced supercells: 2 s on 4 vCPUs (AMD EPYC).", "r²SCAN single point, 46 runs: from 7 s to 16 s (both of those: 40 atoms, 12 k-points) on 16 vCPUs (AMD EPYC), summing to 8.0 min.", "r²SCAN single point, 98 runs: from 13 s (24 atoms, 12 k-points) to 28 s (40 atoms, 9 k-points) on 4 vCPUs (AMD EPYC), summing to 35 min.", "r²SCAN DFPT permittivity and Born charges with their ground state (8 atoms, 144 k-points, further k-points of its own for the field's response): 21 s on 16 vCPUs (AMD EPYC).", "phono3py, harmonic phonons, after a fit of force constants to given forces (8 atoms, 1,210 q-points): 27 s on 16 vCPUs (AMD EPYC).", "phono3py, phonon Boltzmann transport by relaxation times with three-phonon scattering, after a fit of force constants to given forces (8 atoms, 1,210 q-points): 79 s on 16 vCPUs (AMD EPYC).", "Together these used 5.0 vCPU-hours."]}}